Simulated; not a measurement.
{"formula": "TbPO4", "space_group": "I4_1/amd", "property": "elastic stiffness", "method": {"name": "r²SCAN, from the stresses under strains of about 1% with the atoms relaxed, at 0 K", "program": "our DFT code", "known_error": "In our tests of r²SCAN on semiconductors and insulators without moments, the bulk modulus was typically 6% from the measured one (167 crystals), and the shear modulus 4%, mostly too high (57)."}, "notes": ["The constants are the independent ones, in Voigt's notation, with x along a and y in the plane of a and b.", "The first three moduli are a polycrystal's, as Hill's means of Reuss's and Voigt's bounds, and they give the sound speeds and the Debye temperature. The hydrostatic bulk modulus is a single crystal's, in the limit of zero pressure. The minimum conductivity is Cahill's estimate of what vibrations alone would carry in the same solid fully disordered, at high temperature, and isn't the crystal's.", "An elastically stable crystal can still have unstable vibrations.", "With 4f held in the core, any softening from those electrons' order or their response to a strain is left out. In our tests on 19 such crystals of trivalent lanthanides, eight of them elements, the bulk modulus was typically 4% from the measured one.", "The remaining notes are on the crystal's structure and ground state.", "Tb is calculated as trivalent, with its 4f electrons held in the core, so their moment and levels are left out. Its PAW file is pslibrary's, regenerated with an added f projector that was set by agreement with VASP.", "Tb's filled 4f level can really lie above the anions' bands, and narrow the gap greatly.", "The gap in r²SCAN is usually too narrow, unless a real 4f level lies inside it."], "caution": "Some of these results are doubtful; see the notes after them.", "values": {"bulk_modulus_GPa": 154, "shear_modulus_GPa": 64.7, "young_modulus_GPa": 170, "poisson_ratio": 0.32, "elastically_stable": true, "elastic_constants_GPa": {"C11": 288, "C12": 31.2, "C13": 102, "C33": 381, "C44": 75.1, "C66": 16.6}, "density_g_per_cm3": 5.82, "hydrostatic_bulk_modulus_GPa": 150, "bulk_modulus_bounds_GPa": [150, 158], "shear_modulus_bounds_GPa": [48.0, 81.5], "universal_anisotropy_index": 3.6, "bulk_over_shear_modulus": 2.38, "young_moduli_along_x_y_z_GPa": [261, 261, 316], "linear_compressibilities_along_x_y_z_per_TPa": [2.77, 2.77, 1.15], "longitudinal_sound_speed_km_per_s": 6.43, "transverse_sound_speed_km_per_s": 3.34, "mean_sound_speed_km_per_s": 3.73, "debye_temperature_K": 484, "minimum_lattice_thermal_conductivity_W_per_m_K": 1.4}, "structure": {"origin_choice": 2, "cell": {"a": 6.925, "c": 6.044}, "sites": [["Tb", "4a", 0, 0.75, 0.125], ["P", "4b", 0, 0.25, 0.375], ["O", "16h", 0, 0.0757, 0.2164]], "relaxed_in": "r²SCAN", "starting_structure": "a measured one from the Crystallography Open Database"}, "ground_state": {"method": "r²SCAN", "program": "our DFT code", "energy_above_hull_meV_per_atom": 0, "magnetic_order_without_4f_moments": "none"}, "notes_on_the_results": {"notes": ["The crystal is so anisotropic that its polycrystal's shear modulus, and what follows from that, is only a rough guide.", "The remaining notes are on the crystal's structure and ground state.", "Only estimates put some other structures of this formula higher, so one may still be lower. They rest partly on a stored DFT result in VASP's r²SCAN, shifted by a fit to the scale of our DFT code's r²SCAN, and partly on a structure that a learned potential relaxed, and DFT didn't."]}, "run_times": {"this_property": ["Our DFT code, r²SCAN relaxation in a fixed cell for the elastic constants, 2 runs (12 atoms, 5×5×5 k-mesh): 7 s (6 steps) and 10 s (5 steps) on 16 vCPUs (AMD EPYC).", "Our DFT code, r²SCAN relaxation in a fixed cell for the elastic constants, 2 runs (12 atoms, 5×5×5 k-mesh, 4 steps): 15 to 23 s each on 4 vCPUs (Intel Xeon).", "Together these used 7.1 vCPU-minutes."]}}